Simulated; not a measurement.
{"formula": "SrCa2PuSe4", "space_group": "P2/m", "property": "orbital make-up of the electronic states", "method": {"name": "r²SCAN+rVV10, with Löwdin's projections of the states", "program": "our DFT code", "known_error": "In our tests on 61 crystals, our DFT code and VASP agreed within 0.05 eV on a centre and 1 point on a share nine times in ten, but another choice of orbitals often changes a share by 10 to 60% of itself, and typically moves a centre by 0.1 eV, or by 0.3 for an early metal's d and 0.7 for a metal's p."}, "notes": ["Our DFT code projects the states on free atoms' orbitals, made orthogonal by Löwdin's method, and our own script averages over energy, so counts and shares are approximate.", "A shell's centre is the mean energy of the middle 80% of its filled states, over all its element's atoms, and its marks are the means around their 10% and 90% points. Its count includes its share of the bonds, so a formally empty shell has one too.", "Energies are from the Fermi level, and states are counted down to −12 eV, or −17 for Pu 6d and Se 4p. A shell may have gaps between its marks, so its centre is a mean and needn't be a level. Weight in a distant band can pull a mark far out, and the centre too.", "In reality the 5f states of Pu are much changed by spin–orbit coupling and by correlation, which are left out, so their figures are only a rough guide.", "Densities of states are of both spins, and are converged to about 5%, except beside narrow peaks and in dips. Those at the Fermi level are averaged over about 0.1 eV, so beside a steep edge they take in its tail.", "The rest of the states lies in shells that aren't named, such as most elements' outer s, or in no orbital, as between the atoms. Most metals' empty p shells aren't projected on, so their neighbours' counts and shares take in part of that weight.", "The empty d shells of Sr and Ca are projected on for the shares, and not for the counts.", "The d shells of Sr, Ca and Pu are wide enough to take in part of the neighbours' states, so their weight in the filled states and at the Fermi level can be too high.", "These states are calculated without spin–orbit coupling, which would split Se 4p.", "The remaining notes are on the crystal's structure and ground state.", "A partly filled 5f shell has several states in r²SCAN, and a calculation can end in one that is up to 0.1 eV per atom above the lowest, with another gap and another ranking of the magnetic orders. In our tests, r²SCAN's volumes for metals with moments on plutonium ran from 6% too small to 10% too large.", "The ground state's moments on plutonium are the spins alone, without the orbital moments that spin–orbit coupling brings. The real moments on plutonium, and their order, may be quite different, and in many such metals they vanish.", "DFT can miss strong correlation in the 5f bands of plutonium, so the real states at the Fermi level may be quite different.", "r²SCAN+rVV10 can give a metal moments that are too large, or that the real one lacks, and can choose the wrong order."], "caution": "The crystal's structure or ground state is in some doubt; see the notes after the results.", "values": {"filled_shells": {"Pu 6d": {"electrons_per_atom": 1.9, "centre_eV": null, "lower_mark_eV": null, "upper_mark_eV": -1.3}, "Pu 5f": {"electrons_per_atom": 5.7, "centre_eV": -0.69, "lower_mark_eV": -1.7, "upper_mark_eV": -0.2}, "Se 4p": {"electrons_per_atom": 5.1, "centre_eV": -4.05, "lower_mark_eV": -5.1, "upper_mark_eV": -3.3}}, "states_at_the_fermi_level_per_eV_per_atom": 0.26, "mean_states_per_eV_per_atom_in_ranges_from_the_fermi_level": {"−1.5 to 0 eV": 0.5, "−0.3 to 0 eV": 0.42, "0 to 0.3 eV": 0.2, "0 to 1.5 eV": 0.4}, "shares_at_the_fermi_level_percent": {"Pu 5f": 53, "Pu 6d": 20, "Ca 3d": 14, "Sr 4d": 8, "Se 4p": 3, "the rest": 2}, "states_at_the_fermi_level_per_eV_per_atom_of_its_element": {"Sr 4d": 0.16, "Ca 3d": 0.14, "Pu 6d": 0.42, "Pu 5f": 1.1, "Se 4p": 0.018}}, "structure": {"cell": {"a": 7.359, "b": 4.226, "c": 7.372, "beta": 109.41}, "sites": [["Sr", "1a", 0, 0, 0], ["Ca", "1e", 0.5, 0.5, 0], ["Ca", "1g", 0.5, 0, 0.5], ["Pu", "1f", 0, 0.5, 0.5], ["Se", "2m", 0.2564, 0, 0.7476], ["Se", "2n", 0.2606, 0.5, 0.2579]], "relaxed_in": "r²SCAN+rVV10", "starting_structure": "a calculated one from the Alexandria database"}, "ground_state": {"method": "r²SCAN+rVV10", "program": "our DFT code", "energy_above_hull_meV_per_atom": 46, "magnetic_order": "ferromagnetic"}, "notes_on_the_results": {"notes": ["Part of Pu 6d lies far down, among the s bands, which pull its lower mark down to −14.1 eV, and can pull its centre too, which comes out at −5.49 eV, so neither is given as a value.", "Within 1.5 eV of the Fermi level the density of states, per eV and atom and averaged over about 0.1 eV, is highest (1.26) at −0.40 eV. It stays above half of that from −0.62 to −0.28 eV. Unaveraged, it is under 0.002, as in a gap or a very light band, from about −2.68 to −1.28 eV.", "The remaining notes are on the crystal's structure and ground state.", "Spin–orbit coupling takes the ground state's density of states at the Fermi level from 0.26 to 0.55 per eV per atom. So large a change may come from a sharp peak, and is then unreliable."]}, "run_times": {"this_property": ["Our DFT code, r²SCAN+rVV10 single point with density of states, 2 runs (8 atoms, 225 k-points, 1,600-point k-mesh for the density of states, spin-polarised): 2.8 to 3.7 min each on 16 vCPUs (Intel Xeon).", "Of these, the runs added for the analysis of the shells (methods run: r²SCAN+rVV10) used 45 vCPU-minutes.", "Of these, the runs added for the analysis of the Fermi level (methods run: r²SCAN+rVV10) used 59 vCPU-minutes.", "A calculation may also rest on runs that weren't added for it."]}}